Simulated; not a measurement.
{"formula": "Pt6AgZn10", "space_group": "P-31m", "property": "Bader charges", "method": {"name": "r²SCAN, with Bader's analysis of the density", "program": "our DFT code", "known_error": "In our tests on over 100 crystals, our DFT code's and VASP's mean charges of an element differed by 0.01 e in the median, and by about 0.3 e at most, in perchlorates, where our DFT code's match a calculation with all the electrons."}, "notes": ["A Bader charge is not an oxidation state: in a salt it's usually smaller, and in an alloy it also counts how the atoms share the space.", "Our own script averages the atoms' charges, and gives any maximum of the density on a bond between two like atoms of a non-metal or metalloid to those atoms.", "Electrons between the atoms, as in an electride, count as an atom's unless the density has a maximum there.", "The values leave out spin–orbit coupling."], "structure": {"cell": {"a": 7.484, "c": 5.197}, "sites": [["Pt", "6k", 0.3648, 0, 0.2004], ["Ag", "1a", 0, 0, 0], ["Zn", "2c", "1/3", "2/3", 0], ["Zn", "2d", "1/3", "2/3", 0.5], ["Zn", "6k", 0.2923, 0, 0.6834]], "relaxed_in": "r²SCAN", "starting_structure": "a calculated one from the Alexandria database"}, "values": {"mean_charges_e": {"Pt": -0.92, "Ag": 0.06, "Zn": 0.55}, "mean_basin_volumes_Å3": {"Pt": 20.1, "Ag": 16.7, "Zn": 11.5}}, "ground_state": {"method": "r²SCAN", "program": "our DFT code", "energy_above_hull_meV_per_atom": 81, "magnetic_order": "none"}, "run_times": {"this_property": ["Our DFT code, r²SCAN single point with Bader charges (17 atoms, 490 k-points): 26 s on 16 vCPUs (Intel Xeon)."]}}